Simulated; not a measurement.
{"formula": "C13H19N5O3", "space_group": "P-1", "property": "Bader charges", "method": {"name": "r²SCAN+rVV10, with Bader's analysis of the density", "program": "our DFT code", "known_error": "In our tests on over 100 crystals, our DFT code's and VASP's mean charges of an element differed by 0.01 e in the median, and by about 0.3 e at most, in perchlorates, where our DFT code's match a calculation with all the electrons."}, "notes": ["Sites are numbered by element in the order of the structure's list, and are given only where an element's atoms differ by 0.05 e or more.", "A Bader charge is not an oxidation state: in a salt it's usually smaller, and in an alloy it also counts how the atoms share the space.", "Our own script averages the atoms' charges, and gives any maximum of the density on a bond between two like atoms of a non-metal or metalloid to those atoms.", "The remaining notes are on the crystal's structure and ground state.", "In a crystal of molecules, the gap in r²SCAN+rVV10 was typically 35 to 45% narrower than by G₀W₀ in our tests."], "caution": "The crystal's structure or ground state is in some doubt; see the notes after the results.", "structure": {"cell": {"a": 7.042, "b": 10.034, "c": 10.767, "alpha": 87.5, "beta": 86.06, "gamma": 67.37}, "sites": [["C", "2i", -0.0263, 0.0883, 0.1384], ["C", "2i", 0.1106, 0.4643, 0.6467], ["C", "2i", 0.0347, 0.8576, 0.1791], ["C", "2i", 0.2656, 0.5116, 0.5756], ["C", "2i", 0.086, 0.4189, 0.307], ["C", "2i", 0.1753, 1.0119, 0.1068], ["C", "2i", 0.2628, 0.9805, 0.5464], ["C", "2i", 0.3268, -0.0281, 0.7764], ["C", "2i", 0.2676, 0.3273, 0.9616], ["C", "2i", 0.3101, 0.8967, 0.4261], ["C", "2i", 0.3795, 0.8909, 0.6546], ["C", "2i", 0.4216, 0.4919, 0.872], ["C", "2i", 0.4025, 0.7489, 0.1139], ["H", "2i", 0.1216, 0.798, 0.8683], ["H", "2i", 0.015, 0.7594, 0.2091], ["H", "2i", 0.1942, 0.5853, 0.499], ["H", "2i", 0.0972, 1.0197, 0.5705], ["H", "2i", 0.1234, 0.5492, 0.9524], ["H", "2i", 0.3198, 0.5715, 0.6376], ["H", "2i", 0.1591, 0.3499, 0.3857], ["H", "2i", 0.0518, 0.3495, 0.2437], ["H", "2i", 0.2983, 0.0773, 0.5331], ["H", "2i", 0.1914, 0.4628, 0.2592], ["H", "2i", 0.3516, 0.0727, 0.7678], ["H", "2i", 0.3959, 0.4186, 0.5399], ["H", "2i", 0.2369, 0.9678, 0.3488], ["H", "2i", 0.2938, 0.0458, 0.0663], ["H", "2i", 0.2535, 0.8091, 0.4333], ["H", "2i", 0.4182, 0.9056, 0.8508], ["H", "2i", 0.3526, 0.7908, 0.6683], ["H", "2i", 0.4756, 0.8478, 0.4021], ["H", "2i", 0.5455, 0.8584, 0.6349], ["O", "2i", 0.1444, 0.3362, 0.6649], ["O", "2i", 0.113, 0.3097, 0.0089], ["O", "2i", 0.4003, 0.6174, 0.8446], ["N", "2i", 0.1098, 0.0101, 0.8175], ["N", "2i", 0.2588, 0.4633, 0.9291], ["N", "2i", 0.2105, 0.8684, 0.1331], ["N", "2i", 0.399, 0.6239, 0.1524], ["N", "2i", 0.4503, 0.2143, 0.9395]], "relaxed_in": "r²SCAN+rVV10", "starting_structure": "a measured one from the Crystallography Open Database"}, "values": {"mean_charges_e": {"C": 0.66, "H": 0.09, "O": -1.25, "N": -1.32}, "charges_of_unlike_sites_e": {"C1": 0.37, "C2": 1.01, "C3": 1.09, "C4": -0.08, "C5": -0.08, "C6": 0.38, "C7": 0.03, "C8": 0.32, "C9": 1.95, "C10": -0.03, "C11": 0.03, "C12": 1.93, "C13": 1.65, "H1": 0.21, "H2": 0.26, "H3": 0.05, "H4": 0.0, "H5": 0.53, "H6": 0.08, "H7": 0.04, "H8": 0.07, "H9": 0.0, "H10": 0.09, "H11": 0.08, "H12": 0.05, "H13": 0.0, "H14": 0.19, "H15": 0.0, "H16": 0.09, "H17": 0.03, "H18": 0.02, "H19": 0.01, "N1": -1.34, "N2": -1.33, "N3": -1.37, "N4": -1.27, "N5": -1.28}, "mean_basin_volumes_Å3": {"C": 8.1, "H": 6.1, "O": 17.9, "N": 13.4}}, "ground_state": {"method": "r²SCAN+rVV10", "program": "our DFT code", "energy_above_hull_meV_per_atom": 154, "magnetic_order": "none"}, "notes_on_the_results": {"notes": ["The basins leave out 2% of the cell, where the density is under 0.001 electrons per bohr³.", "The remaining notes are on the crystal's structure and ground state.", "The crystal's relaxation moved far from the starting structure.", "Its volume ends 9% smaller and its cell's a ends 12% shorter than in the measured structure from which it began. The calculation leaves out thermal and zero-point expansion."]}, "run_times": {"this_property": ["Our DFT code, r²SCAN+rVV10 single point with Bader charges (80 atoms, 60 k-points): 57 s on 16 vCPUs (Intel Xeon)."]}}